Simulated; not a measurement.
{"formula": "Cu2Ga2SeS3", "space_group": "C2", "property": "self-trapping of a carrier as a small polaron", "of": {"carrier": "hole"}, "method": {"name": "r²SCAN supercell at one k-point, searched from several distortions in PBEsol, with the carrier's self-interaction avoided by taking its energy from an orbital of the distorted, neutral cell and its forces from a run with a twentieth of it", "program": "VASP 6.6.1, with our DFT code for the permittivities", "known_error": "In 34 cases in oxides and halides, of which only three were free holes, it agreed with measurement on whether a carrier traps itself."}, "notes": ["A starting distortion around a single atom was calculated for Cu, S and Se, and for no other element.", "Only a few of the crystal's bonds and sites were distorted, so a trap elsewhere isn't ruled out.", "The remaining notes are on the crystal's structure and ground state.", "r²SCAN puts Cu's and Ag's filled d levels too high, so such a compound's gap is typically 0.6 to 1.1 eV too narrow, and can close."], "values": {"trapping_energy_eV": 0.0}, "structure": {"cell": {"a": 11.926, "b": 5.38, "c": 5.397, "beta": 116.67}, "sites": [["Cu", "4c", 0.1324, 0, 0.8679], ["Ga", "4c", 0.1267, 0.4804, 0.3825], ["Se", "2a", 0, 0.7444, 0], ["S", "2b", 0, 0.2353, 0.5], ["S", "4c", 0.2498, 0.2355, 0.2522]], "relaxed_in": "r²SCAN", "starting_structure": "a calculated one from the Open Quantum Materials Database"}, "ground_state": {"method": "r²SCAN", "program": "our DFT code", "energy_above_hull_meV_per_atom": 5, "magnetic_order": "none"}, "notes_on_the_results": {"notes": ["The supercell has 48 atoms, and its images lie 10.0 Å apart. In that cell, at one mean-value k-point, away from Γ, VASP relaxed seven starting distortions with PBEsol, in which none bound the hole, and then the likeliest of them with r²SCAN. In r²SCAN, at that k-point, the undistorted cell's highest filled orbital is 63% on Cu, 21% on S and 12% on Se, counting only what lies within spheres about the atoms.", "No self-trapped hole was found. From the likeliest starting structure it spread too far to count as localised in both functionals, even when the forces that it exerts on the atoms were artificially increased. So the trapping energy is given as 0. A large polaron, wider than the cell, isn't ruled out."]}, "run_times": {"this_property": ["Our DFT code, r²SCAN single point (8 atoms, 60 k-points): 6 s on 4 vCPUs (AMD EPYC).", "Our DFT code, r²SCAN DFPT Γ-point phonons, permittivity and Born charges with their ground state (8 atoms, 128 k-points, 432-point k-mesh for the density and further k-points of its own for the field's response): 2.0 min on 16 vCPUs (AMD EPYC)."]}}